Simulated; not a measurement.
{"formula": "Hf2ZrCoIr2Al3", "space_group": "Amm2", "property": "orbital make-up of the electronic states", "method": {"name": "r²SCAN, with Löwdin's projections of the states", "program": "our DFT code", "known_error": "In our tests on 61 crystals, our DFT code and VASP agreed within 0.05 eV on a centre and 1 point on a share nine times in ten, but another choice of orbitals often changes a share by 10 to 60% of itself, and typically moves a centre by 0.1 eV, or by 0.3 for an early metal's d and 0.7 for a metal's p."}, "notes": ["Our DFT code projects the states on free atoms' orbitals, made orthogonal by Löwdin's method, and our own script averages over energy, so counts and shares are approximate.", "A shell's centre is the mean energy of the middle 80% of its filled states, over all its element's atoms, and its marks are the means around their 10% and 90% points. Its count includes its share of the bonds, so a formally empty shell has one too.", "Energies are from the Fermi level, and states are counted down to −12 eV, or −17 for Hf 5d, Zr 4d and Al 3p. A shell may have gaps between its marks, so its centre is a mean and needn't be a level. Weight in a distant band can pull a mark far out, and the centre too.", "Densities of states are of both spins, and are converged to about 5%, except beside narrow peaks and in dips. Those at the Fermi level are averaged over about 0.1 eV, so beside a steep edge they take in its tail.", "The rest of the states lies in shells that aren't named, such as most elements' outer s, or in no orbital, as between the atoms. Most metals' empty p shells aren't projected on, so their neighbours' counts and shares take in part of that weight.", "These states are calculated without spin–orbit coupling, which would split Hf 5d and Ir 5d.", "The remaining notes are on the crystal's structure and ground state.", "r²SCAN puts the magnetic metals Cr, Fe and Co too low in energy beside many of their compounds, so one that has been made can seem unstable, most of all where that element is among its competing phases.", "r²SCAN can give a metal moments that are too large, or that the real one lacks, and can choose the wrong order."], "structure": {"cell": {"a": 3.285, "b": 12.552, "c": 7.215}, "sites": [["Hf", "4d", 0, 0.1975, 0], ["Zr", "2a", 0, 0, 0.406], ["Co", "2a", 0, 0, 0.8021], ["Ir", "4e", 0.5, 0.1679, 0.3017], ["Al", "2b", 0.5, 0, 0.0566], ["Al", "4e", 0.5, 0.1282, 0.6756]], "relaxed_in": "r²SCAN", "starting_structure": "a calculated one from the Open Quantum Materials Database"}, "values": {"filled_shells": {"Hf 5d": {"electrons_per_atom": 3.0, "centre_eV": -2.89, "lower_mark_eV": -5.7, "upper_mark_eV": -0.5}, "Zr 4d": {"electrons_per_atom": 3.0, "centre_eV": -2.7, "lower_mark_eV": -5.5, "upper_mark_eV": -0.5}, "Co 3d": {"electrons_per_atom": 8.0, "centre_eV": -1.95, "lower_mark_eV": -3.4, "upper_mark_eV": -0.8}, "Ir 5d": {"electrons_per_atom": 8.0, "centre_eV": -3.36, "lower_mark_eV": -4.8, "upper_mark_eV": -1.8}, "Al 3p": {"electrons_per_atom": 2.3, "centre_eV": -3.17, "lower_mark_eV": -6.6, "upper_mark_eV": -0.6}}, "states_at_the_fermi_level_per_eV_per_atom": 0.48, "mean_states_per_eV_per_atom_in_ranges_from_the_fermi_level": {"−1.5 to 0 eV": 0.69, "−0.3 to 0 eV": 0.48, "0 to 0.3 eV": 0.37, "0 to 1.5 eV": 0.49}, "shares_at_the_fermi_level_percent": {"Hf 5d": 24, "Al 3p": 24, "Ir 5d": 19, "Zr 4d": 14, "Co 3d": 11, "the rest": 9}, "states_at_the_fermi_level_per_eV_per_atom_of_its_element": {"Hf 5d": 0.51, "Zr 4d": 0.59, "Co 3d": 0.46, "Ir 5d": 0.42, "Al 3p": 0.34}}, "ground_state": {"method": "r²SCAN", "program": "our DFT code", "energy_above_hull_meV_per_atom": 37, "magnetic_order": "ferromagnetic"}, "notes_on_the_results": {"notes": ["Within 1.5 eV of the Fermi level the density of states, per eV and atom and averaged over about 0.1 eV, is highest (1.11) at −1.45 eV. Within 1.5 eV of the Fermi level it is lowest (0.21) at +0.40 eV."]}, "run_times": {"this_property": ["Our DFT code, r²SCAN single point with density of states (9 atoms, 396 k-points, 2,420-point k-mesh for the density of states, spin-polarised): 1.9 min on 16 vCPUs (AMD EPYC)."]}}